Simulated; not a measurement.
{"formula": "CdPdF6", "space_group": "R-3", "property": "elastic stiffness", "method": {"name": "r²SCAN, from the stresses under strains of about 1% with the atoms relaxed, at 0 K", "program": "dft", "known_error": "In our tests of r²SCAN on semiconductors and insulators without moments, the bulk modulus was typically 6% from the measured one (167 crystals), and the shear modulus 4%, mostly too high (57)."}, "notes": ["The constants are the independent ones, in Voigt's notation, with x along a and y in the plane of a and b.", "The first three moduli are a polycrystal's, as Hill's means of Reuss's and Voigt's bounds, and they give the sound speeds and the Debye temperature. The hydrostatic bulk modulus is a single crystal's, in the limit of zero pressure. The minimum conductivity is Cahill's estimate of what vibrations alone would carry in the same solid fully disordered, at high temperature, and isn't the crystal's.", "An elastically stable crystal can still have unstable vibrations.", "The remaining notes are on the crystal's structure and ground state.", "In our tests on compounds of Rh, Ir, Pd, Pt or Au with oxygen or a halogen, the gap in r²SCAN was typically 30 to 50% narrower than HSE06's, which may itself be too wide."], "caution": "Some of these results are doubtful; see the notes after them.", "values": {"bulk_modulus_GPa": 32.9, "shear_modulus_GPa": 17.7, "young_modulus_GPa": 45.0, "poisson_ratio": 0.27, "elastically_stable": true, "elastic_constants_GPa": {"C11": 49.8, "C12": 12.4, "C13": 30.1, "C33": 66.7, "C44": 32.7, "C14": -13.7, "C15": 10.0}, "density_g_per_cm3": 5.12, "hydrostatic_bulk_modulus_GPa": 31.1, "bulk_modulus_bounds_GPa": [31.1, 34.6], "shear_modulus_bounds_GPa": [12.3, 23.1], "universal_anisotropy_index": 4.5, "bulk_over_shear_modulus": 1.86, "young_moduli_along_x_y_z_GPa": [25.3, 25.3, 37.6], "linear_compressibilities_along_x_y_z_per_TPa": [15.7, 15.7, 0.86], "longitudinal_sound_speed_km_per_s": 3.32, "transverse_sound_speed_km_per_s": 1.86, "mean_sound_speed_km_per_s": 2.07, "debye_temperature_K": 259, "minimum_lattice_thermal_conductivity_W_per_m_K": 0.69}, "measured": ["Measured: density 5.07 g/cm³ (LiSbF6 type, direct density measurement).", "Measured: density 5.16 g/cm³ (LiSbF6 type, X-ray)."], "structure": {"cell": {"a": 5.085, "c": 14.476}, "sites": [["Cd", "3a", 0, 0, 0], ["Pd", "3b", 0, 0, 0.5], ["F", "18f", 0.0217, 0.3673, 0.0892]], "relaxed_in": "r²SCAN", "starting_structure": "a calculated one from the Materials Project"}, "ground_state": {"method": "r²SCAN", "program": "dft", "energy_above_hull_meV_per_atom": 0, "magnetic_order": "none"}, "notes_on_the_results": {"notes": ["The crystal is so anisotropic that its polycrystal's shear modulus, and what follows from that, is only a rough guide."]}, "run_times": {"this_property": ["r²SCAN relaxation in a fixed cell for the elastic constants, 4 runs (8 atoms, 196 k-points, 4 steps): 11 to 12 s each on 16 vCPUs (AMD EPYC), summing to 45 s.", "r²SCAN relaxation in a fixed cell for the elastic constants (8 atoms, 196 k-points, 3 steps): 12 s on 4 vCPUs (AMD EPYC).", "Together these used 13 vCPU-minutes."]}}